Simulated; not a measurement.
{"formula": "Sc2NiAl", "space_group": "P4/mmm", "property": "Bader charges", "method": {"name": "r²SCAN, with Bader's analysis of the density", "program": "our DFT code", "known_error": "In our tests on over 100 crystals, our DFT code's and VASP's mean charges of an element differed by 0.01 e in the median, and by about 0.3 e at most, in perchlorates, where our DFT code's match a calculation with all the electrons."}, "notes": ["A Bader charge is not an oxidation state: in a salt it's usually smaller, and in an alloy it also counts how the atoms share the space.", "Our own script averages the atoms' charges, and gives any maximum of the density on a bond between two like atoms of a non-metal or metalloid to those atoms.", "Electrons between the atoms, as in an electride, count as an atom's unless the density has a maximum there."], "structure": {"cell": {"a": 3.229, "c": 6.718}, "sites": [["Sc", "2g", 0, 0, 0.2242], ["Ni", "1c", 0.5, 0.5, 0], ["Al", "1d", 0.5, 0.5, 0.5]], "relaxed_in": "r²SCAN", "starting_structure": "a calculated one from the Alexandria database"}, "values": {"mean_charges_e": {"Sc": 1.41, "Ni": -1.64, "Al": -1.19}, "mean_basin_volumes_Å3": {"Sc": 11.6, "Ni": 21.6, "Al": 25.1}}, "ground_state": {"method": "r²SCAN", "program": "our DFT code", "energy_above_hull_meV_per_atom": 44, "magnetic_order": "none"}, "run_times": {"this_property": ["Our DFT code, r²SCAN single point with Bader charges (4 atoms, 3,072 k-points): 22 s on 4 vCPUs (AMD EPYC)."]}}